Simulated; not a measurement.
{"formula": "Hf2CS", "space_group": "P6_3/mmc", "property": "relaxed structure and formation energy", "method": {"name": "r²SCAN", "program": "dft", "known_error": "On compounds other than oxides and halides in our tests, it missed measured formation enthalpies by 0.06 eV per atom and volumes by 1.6% on average. Its competing phases and elements may have used any of our builds. Put on one zero, their energies agreed within 0.13 meV per atom in nine of ten, but about one magnetic run in fifty ended in another state."}, "notes": ["A learned potential took the relaxation's first steps, and DFT finished it. No distortion of lower symmetry was looked for, except any that an order of spins or orbitals brings, so the crystal may be unstable against one.", "The values with spin–orbit coupling rest on a further run, with no atom moved. All the others leave it out.", "The hull is built from a list of measured and predicted phases of these elements, in the same method. Most of those were relaxed by a learned potential and then loosely by DFT, which in a few left the potential's cell as it was.", "In our tests the cohesive energies of 22 transition metals missed by 0.4 eV per atom on average, and a compound carries its elements' errors in proportion.", "The states at the Fermi level are averaged over about 0.1 eV.", "Our list of phases has no other structure of this formula, so none was compared.", "The relaxed crystal is itself among the listed phases, one from the Materials Project."], "structure": {"cell": {"a": 3.378, "c": 12.021}, "sites": [["Hf", "4f", "1/3", "2/3", 0.5996], ["C", "2a", 0, 0, 0], ["S", "2c", "1/3", "2/3", 0.25]], "relaxed_in": "r²SCAN", "before_relaxation": {"source": "a calculated one from the Materials Project", "space_group": "P6_3/mmc", "cell": {"a": 3.374, "c": 11.987}, "sites": [["Hf", "4f", "1/3", "2/3", 0.5995], ["C", "2a", 0, 0, 0], ["S", "2c", "1/3", "2/3", 0.25]]}}, "values": {"formation_energy_eV_per_atom": -1.489, "energy_above_hull_meV_per_atom": 0, "cohesive_energy_eV_per_atom": 7.31, "band_gap_eV": 0.0, "states_at_fermi_level_per_eV_per_atom": 0.14, "unenhanced_sommerfeld_coefficient_mJ_per_K2_per_mol_of_atoms": 0.34, "density_g_per_cm3": 11.21, "volume_Å3_per_atom": 14.85, "magnetic_order": "none", "formation_energy_with_spin_orbit_eV_per_atom": -1.486, "band_gap_with_spin_orbit_eV": 0.0, "states_at_fermi_level_with_spin_orbit_per_eV_per_atom": 0.15, "dimensions_of_bonding": 3, "is_polar": false, "nearest_neighbours_Å": {"Hf–C": 2.29, "Hf–S": 2.66}, "neighbours": {"Hf": "3 C at 2.29 Å, 3 S at 2.66 Å and 10 Hf (3 at 3.09, 6 at 3.38 and 1 at 3.62 Å) [HfC₃S₃ octahedron, angles 79 to 95°]", "C": "6 Hf at 2.29 Å", "S": "6 Hf at 2.66 Å"}, "lowest_mixture_of_other_formulas": [{"formula": "Hf3C2S", "space_group": "P6_3/mmc", "share_of_atoms": 0.75, "formation_energy_eV_per_atom": -1.362, "structure_is_from": "OQMD"}, {"formula": "HfS", "space_group": "P-6m2", "share_of_atoms": 0.25, "formation_energy_eV_per_atom": -1.689, "structure_is_from": "the Materials Project"}], "energy_above_that_mixture_meV_per_atom": -45}, "notes_on_the_results": {"notes": ["Through its 3 C and 3 S, Hf shares a face with 1 Hf, edges with 9 Hf, and corners with 9 Hf (Hf–C/S–Hf 137 to 180°).", "The formation energy is relative to hcp Hf, graphite and orthorhombic S₈.", "No lower state came from starting with parallel spins.", "Its electrons could fill whole bands, but these overlap the next by at least 1.05 eV."]}, "run_times": {"relaxation_and_ground_state": ["r²SCAN single point, 5 runs (8 atoms): from 4 s (363 k-points, spin-polarised, light settings) to 23 s (900 k-points) on 4 vCPUs, summing to 46 s.", "r²SCAN relaxation (8 atoms, 363 k-points, 5 steps): 16 s on 4 vCPUs (Intel Xeon Platinum 8488C).", "r²SCAN relaxation (8 atoms, 900 k-points, 4 steps): 6 s on 16 vCPUs (AMD EPYC).", "r²SCAN single point with band energies (8 atoms, 576 k-points, bands at 180 k-points): 21 s on 4 vCPUs (Intel Xeon 6975P-C).", "r²SCAN single point with density of states (8 atoms, 243 k-points, 1,944-point k-mesh for the density of states): 8 s on 4 vCPUs (AMD EPYC 9R45).", "r²SCAN+SOC single point with density of states (8 atoms, 243 k-points, 1,944-point k-mesh for the density of states): 3 s on one H100 GPU.", "Together these used 7.7 vCPU-minutes and 3 s of an H100."]}}